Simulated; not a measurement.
{"formula": "La2Ir3Si5", "space_group": "Ibam", "property": "Bader charges", "method": {"name": "r²SCAN, with Bader's analysis of the density", "program": "our DFT code", "known_error": "In our tests on over 100 crystals, our DFT code's and VASP's mean charges of an element differed by 0.01 e in the median, and by about 0.3 e at most, in perchlorates, where our DFT code's match a calculation with all the electrons."}, "notes": ["Sites are numbered by element in the order of the structure's list, and are given only where an element's atoms differ by 0.05 e or more.", "A Bader charge is not an oxidation state: in a salt it's usually smaller, and in an alloy it also counts how the atoms share the space.", "Our own script averages the atoms' charges, and gives any maximum of the density on a bond between two like atoms of a non-metal or metalloid to those atoms.", "Electrons between the atoms, as in an electride, count as an atom's unless the density has a maximum there.", "The values leave out spin–orbit coupling."], "structure": {"cell": {"a": 10.057, "b": 11.775, "c": 5.941}, "sites": [["La", "8j", 0.232, 0.3703, 0], ["Ir", "4a", 0, 0, 0.25], ["Ir", "8j", 0.1133, 0.6388, 0], ["Si", "4b", 0.5, 0, 0.25], ["Si", "8g", 0, 0.2295, 0.25], ["Si", "8j", 0.1497, 0.1075, 0]], "relaxed_in": "r²SCAN", "starting_structure": "a calculated one from the Open Quantum Materials Database"}, "values": {"mean_charges_e": {"La": 1.56, "Ir": -1.68, "Si": 0.38}, "charges_of_unlike_sites_e": {"Ir1": -1.42, "Ir2": -1.81, "Si1": 0.59, "Si2": 0.33, "Si3": 0.33}, "mean_basin_volumes_Å3": {"La": 19.4, "Ir": 22.8, "Si": 13.7}}, "ground_state": {"method": "r²SCAN", "program": "our DFT code", "energy_above_hull_meV_per_atom": 0, "magnetic_order": "none"}, "run_times": {"this_property": ["Our DFT code, r²SCAN single point with Bader charges (20 atoms, 288 k-points): 33 s on 16 vCPUs (AMD EPYC)."]}}